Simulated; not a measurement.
{"formula": "Hf7TiO16", "space_group": "P-1", "property": "effective masses", "method": {"name": "r²SCAN without spin–orbit coupling or phonons, as the bare bands' conductivity masses, averaged over each edge's carriers at 300 K", "program": "The DFT code and BoltzTraP2 26.3.1"}, "notes": ["A carrier's mass is the harmonic mean over directions.", "The distance to the next band is the least at one k-point, among the states within 0.1 eV of the edge.", "A density-of-states mass gives the effective density of states at 300 K, and can lie under the conductivity mass where a band isn't parabolic.", "Values are capped at 50 mₑ. A heavier mass is only rough, and the interpolation's noise can make it far too light.", "The calculated cell is nearly 4 copies of a smaller one. That folds the bands, so the next band can be the same one, brought from another wavevector.", "The remaining notes are on the crystal's structure and ground state.", "In a wide-gap oxide of Ti, V, Nb, Ta, Mo or W, the gap in r²SCAN is typically 0 to 15% below the measured edge of absorption, by our tests."], "caution": "Some of these results are doubtful; see the notes after them.", "structure": {"cell": {"a": 8.411, "b": 8.476, "c": 9.424, "alpha": 111.07, "beta": 107.69, "gamma": 104.98}, "sites": [["Hf", "2i", 0.1209, 0.3688, 0.0363], ["Hf", "2i", 0.124, 0.8671, 0.5358], ["Hf", "2i", 0.1643, 0.1606, 0.2839], ["Hf", "2i", 0.3313, 0.8396, 0.2135], ["Hf", "2i", 0.3337, 0.3446, 0.7198], ["Hf", "2i", 0.3742, 0.1289, 0.9658], ["Hf", "2i", 0.3745, 0.6322, 0.4668], ["Ti", "2i", 0.1717, 0.6536, 0.778], ["O", "2i", 0.0878, 0.8821, 0.1413], ["O", "2i", 0.0891, 0.3914, 0.6436], ["O", "2i", 0.0993, 0.3963, 0.266], ["O", "2i", 0.1119, 0.9006, 0.7664], ["O", "2i", 0.1325, 0.0999, 0.4898], ["O", "2i", 0.1333, 0.595, 0.9847], ["O", "2i", 0.2387, 0.6975, 0.6185], ["O", "2i", 0.244, 0.2041, 0.1148], ["O", "2i", 0.2573, 0.7997, 0.391], ["O", "2i", 0.2608, 0.303, 0.8926], ["O", "2i", 0.3617, 0.8979, 0.0081], ["O", "2i", 0.3671, 0.4058, 0.5154], ["O", "2i", 0.3897, 0.1007, 0.7346], ["O", "2i", 0.3894, 0.6017, 0.2362], ["O", "2i", 0.4049, 0.6212, 0.8593], ["O", "2i", 0.4131, 0.1202, 0.3599]], "relaxed_in": "r²SCAN", "starting_structure": "an ordered model of a disordered alloy, made by putting other elements into a structure from the Materials Project or the Crystallography Open Database and relaxing it with the learned potential PET-OMat"}, "values": {"electron_mass_mₑ": "over 50", "electron_masses_by_direction_mₑ": {"at 25° from b": 41, "at 36° from the normal to the ab plane": "over 50", "at 6° from the normal to the bc plane": "over 50"}, "electron_density_of_states_mass_mₑ": 17, "effective_density_of_conduction_states_at_300_K_per_cm3": 1.8e+21, "distance_to_the_next_conduction_band_eV": 0.02, "hole_mass_mₑ": 2.6, "hole_masses_by_direction_mₑ": {"at 40° from the normal to the bc plane": 1.7, "at 38° from the normal to the ab plane": 2.1, "at 45° from the normal to the ac plane": 15}, "hole_density_of_states_mass_mₑ": 3.9, "effective_density_of_valence_states_at_300_K_per_cm3": 1.9e+20, "distance_to_the_next_valence_band_eV": 0.07}, "ground_state": {"method": "r²SCAN", "program": "dft", "energy_above_hull_meV_per_atom": 16, "magnetic_order": "none"}, "notes_on_the_results": {"notes": ["Electrons: 40.9 mₑ at 25° from b, 58 at 36° from the normal to the ab plane and 130 at 6° from the normal to the bc plane, with a harmonic mean of 61. Their density-of-states mass, with all bands and valleys, is 17.3 mₑ. At the edge's own wavevector, the next band lies 0.08 eV higher. Among the states within 0.1 eV of the edge, that vertical distance falls to about 0.02 eV."], "on_the_method": {"known_error": "We have no test on bands as narrow as its electrons', whose masses depend strongly on the functional, and whose real carriers often hop as small polarons, while in our tests the holes' masses of nine semiconductors were 13% off HSE06's."}}, "run_times": {"this_property": ["r²SCAN single point with band energies, 7 runs (48 atoms, 3×3×3 k-mesh): from 18 s (bands at 1 k-point) to 2.6 min (bands at 271 k-points) on 16 vCPUs (AMD EPYC), summing to 10 min.", "BoltzTraP2, band interpolation and Boltzmann transport (48 atoms, 10 bands, 639 irreducible k-points): 33 s on 4 vCPUs (AMD EPYC).", "Together these used 2.8 vCPU-hours."]}}